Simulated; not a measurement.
{"material": "amorphous SiO₂/largely crystalline HfO₂ with an oxide layer of 50% Ta and 50% Tl", "family": "dipole layers between amorphous silica and largely crystalline hafnia", "design": {"dopant": "Tl", "codopant": "Ta", "share": 50}, "added_cations_1e14_per_cm2": {"Ta": 3.63, "Tl": 3.63}, "method": "Learned potentials made this structure. NEP89 quenched the two films, and PET-MAD relaxed them, and then, with every mass set to 25 u, melted the middle of the stack at 5000 K, held it at 3200 K for 4.5 ps, cooled it to 1400 K in 9 ps and then to 100 K, and relaxed it. r²SCAN at 500 eV (PAW, Γ point, dipole correction) then relaxed it for up to 12 steps, towards 0.12 eV/Å. Atoms tagged 0 stayed where the potentials put them, and those tagged 2 moved as one body. The undoped stacks' and crystalline oxides' values were calculated beforehand in the DFT code, with the same PAW files. A threshold shift is the vacuum step of a blank, which is the same stack with a layer of HfO₂, less this stack's.", "check_against_measurements": "This method missed its check: for six elements, differences between mean shifts were 0.32 V off, where 0.25 was allowed and predicting no change gives 0.44. That supports a large change's direction, and not its size. The other quantities are unchecked. No measured shift was compared for Tl.", "limits": "There is no silicon channel, gate metal or fixed charge, and the layer was put at the interface by hand. The potentials have no explicit long-range electrostatics. PET-MAD's energies favour large dipoles more than r²SCAN's do, so it probably exaggerates differences between layers. The slab's free faces can set its gap. The melt's height is fixed by an assumed volume for each oxide, which the added thickness mostly repeats.", "note": "This is one small glass. Its step scatters from glass to glass by 0.6 to 1.2 V, depending on the layer, so only the mean of many is a prediction. A state's shares are as the DFT code divides it among the atoms, and another division would give other shares.", "zero_of_the_shifts": "The blank only adds HfO₂ to HfO₂, which should shift nothing, yet its vacuum step lies 0.26 ± 0.05 V from that of the stack with no layer, for an unknown cause. So the zero of these shifts is unsure by about that much, and those from the blank were mostly more negative than the measured ones.", "threshold_shift_of_all_cells_V": {"mean": -0.627, "standard_error": 0.073, "cells": 128, "mean_from_the_stack_with_no_layer": -0.362}, "r2SCAN": {"vacuum_step_hafnia_less_silica_eV": -0.264, "slab_gap_eV": 3.638, "highest_filled_state_shares": {"Si": 0.0, "O": 0.68, "Hf": 0.03, "Ta": 0.01, "Tl": 0.28}, "lowest_empty_state_shares": {"Si": 0.02, "O": 0.38, "Hf": 0.08, "Ta": 0.45, "Tl": 0.07}, "threshold_shift_V": -1.569, "largest_force_left_eV_per_angstrom": 0.07, "dopants": {"Ta": {"effective_coordination_number": 5.1, "oxygen_bond_angstrom": 1.946, "share_of_its_oxygens_on_Si": 0.33, "share_of_its_oxygens_on_Hf": 0.62}, "Tl": {"effective_coordination_number": 5.26, "oxygen_bond_angstrom": 2.828, "share_of_its_oxygens_on_Si": 0.43, "share_of_its_oxygens_on_Hf": 0.52}}, "Si_O_Si_bridges": 44, "oxygens_on_one_Si": 8, "O_O_bonds": 0}, "structure_from_the_learned_potentials": {"cell_angstrom": [10.5, 10.5, 29.0], "elements": "Si O O O O Si O Si O O O O O O O O Si O O O O Si Si O Si Si Si Si O O O O O O O O O Si O O O Si Si O O O Si O Si Si Si Si O O Si O O O O O O O Si Si O O Si Si O Si O O Hf O O O Hf O O Hf O Hf Hf Hf O O O Hf Hf Hf O O O O O O O O O O O Hf O Hf Hf O O O Hf Hf O Hf O Hf O O O O O Hf Hf O O O O O Hf O O O O Hf Hf O Hf O O O O O O O Hf Hf O O O O O O O O Ta O Tl O Tl O Ta O Tl Tl Ta Ta", "tags": "11111001100110100000000001110111011111111100100110011011011010110000000121211111112121121212121212212222112111111121222221222111221221112222122211111111111111111111", "positions_angstrom": [[2.57, 9.704, 10.839], [6.926, 4.737, 11.968], [7.132, 0.068, 13.187], [2.615, 8.123, 10.463], [3.625, 3.889, 12.728], [8.188, 0.898, 6.725], [1.486, 5.811, 5.076], [3.523, 2.274, 12.771], [0.292, 7.446, 11.456], [5.612, 6.841, 7.072], [10.018, 4.666, 8.335], [8.254, 3.473, 10.051], [8.47, 8.635, 12.252], [2.063, 1.444, 7.696], [9.087, 8.868, 9.928], [3.98, 1.221, 5.747], [5.26, 0.381, 6.318], [0.76, 6.857, 7.391], [5.217, 0.581, 7.918], [10.128, 4.132, 5.829], [8.543, 2.496, 7.051], [6.962, 6.324, 7.871], [1.515, 7.2, 5.985], [6.756, 0.891, 5.912], [4.861, 9.972, 9.026], [1.732, 6.863, 10.93], [9.276, 2.203, 10.441], [6.135, 1.32, 13.622], [9.312, 0.175, 5.75], [3.987, 10.351, 10.33], [8.63, 6.256, 10.796], [2.628, 6.265, 12.161], [3.102, 7.544, 6.198], [4.977, 1.609, 12.489], [2.199, 1.818, 11.963], [2.23, 9.798, 12.42], [6.314, 9.441, 9.652], [10.31, 3.527, 13.116], [1.452, 10.406, 9.934], [10.268, 1.673, 9.23], [6.68, 5.504, 9.292], [7.379, 4.16, 13.445], [1.259, 4.335, 5.789], [4.125, 8.691, 8.333], [1.502, 5.804, 9.708], [7.865, 5.227, 7.005], [2.407, 1.551, 6.065], [10.026, 0.035, 12.89], [9.238, 7.735, 11.088], [0.943, 5.465, 8.212], [9.067, 4.085, 7.084], [7.784, 9.154, 8.991], [7.168, 2.567, 13.525], [0.387, 9.993, 7.615], [8.513, 10.326, 12.324], [0.251, 2.31, 14.069], [1.448, 0.438, 5.369], [8.45, 0.893, 11.053], [4.51, 5.114, 17.385], [7.754, 7.709, 8.304], [10.104, 2.885, 11.645], [8.077, 10.421, 8.07], [7.648, 4.955, 10.504], [2.547, 5.011, 13.206], [0.643, 8.482, 5.432], [5.111, 9.277, 5.993], [0.287, 9.986, 5.992], [4.492, 8.036, 6.877], [2.027, 2.975, 5.332], [0.948, 0.635, 8.616], [1.867, 4.512, 7.292], [0.997, 4.602, 13.062], [8.574, 9.804, 22.386], [1.907, 0.589, 17.511], [4.693, 9.797, 23.872], [8.622, 2.9, 20.344], [2.486, 1.101, 19.384], [3.883, 9.538, 15.876], [0.652, 4.799, 16.275], [2.054, 7.09, 18.992], [5.262, 7.04, 15.199], [5.296, 7.759, 19.815], [0.739, 1.043, 23.483], [3.496, 0.958, 16.131], [7.459, 1.055, 22.103], [5.457, 1.135, 15.068], [10.292, 7.156, 17.955], [5.991, 1.05, 23.496], [9.554, 5.623, 17.082], [3.331, 6.288, 22.392], [3.782, 8.252, 18.634], [1.884, 9.79, 23.91], [9.676, 4.502, 18.743], [4.693, 6.292, 23.874], [2.403, 6.856, 16.939], [1.886, 6.288, 23.911], [4.361, 1.132, 18.15], [7.138, 6.304, 23.924], [1.888, 2.789, 23.91], [3.554, 6.32, 20.256], [4.743, 4.548, 21.908], [0.741, 8.041, 23.487], [4.739, 1.045, 21.911], [0.74, 4.541, 23.486], [4.403, 4.507, 19.447], [6.085, 9.529, 19.875], [4.696, 2.8, 23.865], [7.51, 4.944, 17.617], [9.254, 1.088, 19.496], [9.875, 8.099, 19.782], [2.191, 4.718, 18.641], [5.56, 0.93, 19.78], [9.369, 9.944, 15.606], [0.63, 4.244, 20.008], [9.986, 1.055, 21.899], [5.98, 5.82, 19.822], [9.991, 8.049, 21.903], [4.744, 8.04, 21.914], [9.944, 9.804, 23.857], [5.99, 4.55, 23.498], [8.576, 6.304, 22.392], [8.522, 6.406, 20.276], [7.461, 8.052, 22.106], [7.139, 2.802, 23.918], [7.136, 9.802, 23.915], [5.983, 3.25, 19.555], [7.644, 4.612, 19.665], [7.358, 1.053, 18.87], [2.212, 1.04, 22.095], [9.945, 6.299, 23.865], [0.718, 2.126, 19.719], [8.574, 2.805, 22.387], [3.329, 9.791, 22.393], [8.83, 9.766, 20.36], [4.129, 7.839, 16.69], [0.738, 6.235, 20.26], [9.988, 4.552, 21.902], [2.217, 8.039, 22.102], [7.461, 4.557, 22.108], [2.213, 4.54, 22.097], [3.392, 2.779, 20.21], [9.947, 2.8, 23.859], [5.992, 8.048, 23.501], [3.329, 2.792, 22.388], [2.903, 5.352, 14.738], [6.625, 4.801, 14.716], [9.635, 1.796, 17.42], [5.996, 7.394, 17.642], [3.499, 10.241, 20.315], [9.973, 9.899, 18.271], [8.996, 4.361, 13.607], [3.014, 1.652, 14.2], [1.249, 0.751, 13.407], [2.963, 2.982, 16.47], [7.061, 2.439, 16.762], [8.19, 6.712, 15.901], [7.186, 9.638, 16.73], [1.407, 0.072, 15.158], [6.493, 6.025, 16.267], [1.23, 8.733, 19.648], [5.159, 8.064, 12.861], [10.393, 7.99, 14.56], [2.556, 4.757, 16.571], [0.02, 0.322, 16.753]]}, "structure_after_r2SCAN": {"cell_angstrom": [10.5, 10.5, 29.0], "elements": "Si O O O O Si O Si O O O O O O O O Si O O O O Si Si O Si Si Si Si O O O O O O O O O Si O O O Si Si O O O Si O Si Si Si Si O O Si O O O O O O O Si Si O O Si Si O Si O O Hf O O O Hf O O Hf O Hf Hf Hf O O O Hf Hf Hf O O O O O O O O O O O Hf O Hf Hf O O O Hf Hf O Hf O Hf O O O O O Hf Hf O O O O O Hf O O O O Hf Hf O Hf O O O O O O O Hf Hf O O O O O O O O Ta O Tl O Tl O Ta O Tl Tl Ta Ta", "tags": "11111001100110100000000001110111011111111100100110011011011010110000000121211111112121121212121212212222112111111121222221222111221221112222122211111111111111111111", "positions_angstrom": [[2.587, 9.705, 10.793], [7.03, 4.829, 11.94], [7.346, 0.12, 13.187], [2.606, 8.155, 10.324], [3.841, 3.908, 12.484], [8.188, 0.898, 6.725], [1.486, 5.811, 5.076], [3.752, 2.298, 12.619], [0.374, 7.442, 11.417], [5.612, 6.841, 7.072], [10.018, 4.666, 8.335], [8.321, 3.499, 10.055], [8.618, 8.669, 12.234], [2.063, 1.444, 7.696], [9.126, 8.879, 9.887], [3.98, 1.221, 5.747], [5.26, 0.381, 6.318], [0.76, 6.857, 7.391], [5.217, 0.581, 7.918], [10.128, 4.132, 5.829], [8.543, 2.496, 7.051], [6.962, 6.324, 7.871], [1.515, 7.2, 5.985], [6.756, 0.891, 5.912], [4.861, 9.972, 9.026], [1.809, 6.876, 10.865], [9.355, 2.235, 10.409], [6.377, 1.417, 13.516], [9.312, 0.175, 5.75], [3.985, 10.387, 10.297], [8.711, 6.292, 10.712], [2.798, 6.314, 12.027], [3.102, 7.544, 6.198], [5.211, 1.618, 12.373], [2.428, 1.792, 11.831], [2.344, 9.76, 12.382], [6.319, 9.44, 9.647], [10.523, 3.572, 12.994], [1.435, 10.435, 9.95], [10.282, 1.7, 9.153], [6.707, 5.5, 9.282], [7.604, 4.233, 13.353], [1.259, 4.335, 5.789], [4.125, 8.691, 8.333], [1.542, 5.786, 9.682], [7.865, 5.227, 7.005], [2.407, 1.551, 6.065], [10.234, 0.078, 12.772], [9.324, 7.756, 11.053], [0.943, 5.465, 8.212], [9.067, 4.085, 7.084], [7.792, 9.153, 8.992], [7.424, 2.635, 13.355], [0.387, 9.993, 7.615], [8.704, 10.357, 12.295], [0.426, 2.354, 13.967], [1.448, 0.438, 5.369], [8.561, 0.921, 11.024], [4.855, 5.24, 17.212], [7.754, 7.709, 8.304], [10.296, 2.904, 11.532], [8.077, 10.421, 8.07], [7.721, 4.993, 10.472], [2.798, 5.031, 13.037], [0.643, 8.482, 5.432], [5.111, 9.277, 5.993], [0.287, 9.986, 5.992], [4.492, 8.036, 6.877], [2.027, 2.975, 5.332], [0.948, 0.635, 8.616], [1.867, 4.512, 7.292], [1.25, 4.595, 12.929], [8.962, 9.968, 22.193], [2.241, 0.695, 17.355], [5.081, 9.961, 23.679], [9.009, 3.062, 20.151], [2.846, 1.237, 19.212], [4.214, 9.66, 15.595], [1.005, 4.92, 16.098], [2.41, 7.242, 18.772], [5.622, 7.164, 15.009], [5.634, 7.924, 19.614], [1.127, 1.207, 23.29], [3.84, 1.083, 15.999], [7.847, 1.219, 21.91], [5.718, 1.335, 14.973], [10.706, 7.284, 17.763], [6.379, 1.214, 23.303], [9.934, 5.767, 16.901], [3.719, 6.452, 22.199], [4.13, 8.404, 18.405], [2.272, 9.954, 23.717], [10.049, 4.67, 18.565], [5.082, 6.456, 23.68], [2.779, 6.981, 16.698], [2.274, 6.452, 23.717], [4.714, 1.269, 17.964], [7.527, 6.468, 23.731], [2.277, 2.953, 23.716], [3.919, 6.49, 20.054], [5.132, 4.712, 21.715], [1.13, 8.205, 23.294], [5.128, 1.209, 21.718], [1.129, 4.705, 23.293], [4.782, 4.668, 19.266], [6.442, 9.687, 19.66], [5.084, 2.964, 23.672], [7.886, 5.112, 17.445], [9.62, 1.253, 19.321], [10.257, 8.258, 19.602], [2.549, 4.868, 18.457], [5.923, 1.094, 19.601], [9.653, 10.11, 15.446], [0.998, 4.405, 19.833], [10.374, 1.219, 21.706], [6.356, 5.994, 19.63], [10.379, 8.213, 21.71], [5.132, 8.204, 21.721], [10.332, 9.968, 23.664], [6.378, 4.714, 23.305], [8.965, 6.468, 22.198], [8.91, 6.576, 20.08], [7.85, 8.216, 21.913], [7.527, 2.966, 23.725], [7.524, 9.966, 23.722], [6.368, 3.42, 19.364], [8.022, 4.783, 19.492], [7.724, 1.218, 18.691], [2.601, 1.204, 21.902], [10.333, 6.463, 23.672], [1.099, 2.288, 19.536], [8.963, 2.969, 22.194], [3.718, 9.955, 22.2], [9.211, 9.928, 20.173], [4.48, 7.99, 16.473], [1.123, 6.394, 20.074], [10.376, 4.716, 21.709], [2.605, 8.203, 21.909], [7.849, 4.721, 21.914], [2.601, 4.704, 21.904], [3.784, 2.92, 20.011], [10.335, 2.964, 23.666], [6.38, 8.212, 23.308], [3.717, 2.956, 22.195], [3.242, 5.379, 14.537], [6.9, 4.846, 14.652], [10.015, 1.944, 17.273], [6.344, 7.543, 17.449], [3.882, 10.383, 20.128], [10.303, 9.997, 18.083], [9.224, 4.447, 13.438], [3.231, 1.743, 14.067], [1.46, 0.82, 13.304], [3.279, 3.085, 16.322], [7.508, 2.603, 16.591], [8.559, 6.836, 15.687], [7.494, 9.836, 16.586], [1.694, 0.104, 15.017], [6.866, 6.18, 16.106], [1.612, 8.889, 19.446], [5.222, 8.432, 12.893], [10.779, 8.104, 14.454], [2.912, 4.87, 16.406], [0.344, 0.44, 16.594]]}, "run_times": ["melt and quench of 2 cells with the learned potential PET-MAD, 64 runs (164 atoms): 2,117 to 5,622 s each on 4 vCPUs (AMD EPYC, Intel Xeon).", "r²SCAN relaxation, 128 runs (164 atoms): 115 to 777 s each on 16 vCPUs (AMD EPYC, Intel Xeon).", "HSE06 single point, 4 runs (164 atoms): 643 to 810 s each on 16 vCPUs (AMD EPYC)."]}